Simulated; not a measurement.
{"property": "binding of a point defect to a dislocation", "host": "BAs", "host_structure": "zinc-blende", "dislocation": "90° Shockley partial", "burgers_vector": "1/6⟨112⟩, 1.95 Å long", "line": "⟨110⟩", "glide_plane": "{111}", "core": "As core", "form": "glide set, with the double-period reconstruction", "defect": "C in place of As", "series": ["Substitutes for As, and its vacancy, at the 90° Shockley partial (As core; double period) in BAs, by defect", "C in place of As at the dislocations of BAs, by dislocation"], "definition": "The defect's energy in the perfect crystal less that at its best place found at the core, each over the same cell without it, so that a positive value means attraction. The defect is defined by the atoms added and removed, and may take any shape. The main value has the Fermi level 15% of the way up each method's own gap, which is about as near to the middle as the clean cores stay neutral in both r²SCAN and HSE06, and on each side the charge that HSE06 makes stable there, among those found. The cores' own bands keep their filling.", "cell": "A periodic cell of 576 atoms, 13.5 Å long along the line, has two straight dislocations of opposite sign, joined by a ribbon of intrinsic stacking fault. Each lies 17 Å from the nearest other, and the cell was strained to cancel its mean stress, except along the line. The two cores are chemically unlike, and can carry opposite charges, which shifts each one's electrostatic potential. One dislocation takes the defect.", "method": "Plane-wave PAW DFT in our DFT code, at 0 K, with no vibrations or spin–orbit coupling. Every run has a cutoff of 330 eV (the middle of its fade, and below the program's default for many elements), with our DFT code's larger frozen core for As, and Gaussian smearing of 0.01 eV. r²SCAN relaxed the structures, at its own lattice. The values in HSE06 and a dielectric-dependent r²SCAN hybrid (10.7% exact exchange, which is 1/ε∞ in r²SCAN) are single points on those. Each supercell's energy follows our DFT code's search for lower electronic states, magnetic ones included. The reference is a perfect supercell of 576 atoms with the same length along the line. Forces are under 0.02 eV/Å, at the k-point (¼, ¼, ¼). Charged cells have Kumagai and Oba's correction, with r²SCAN's static permittivity (a mean of 9.4), and the two cells are aligned by the potential at the atoms farthest from the cores. A charge counts only where our own test finds its carriers bound to the defect, and not spread through the cell or along a core. A carrier that only a hybrid's own relaxation would trap is missed.", "search": "At the core the learned potential PET-MAD made 64 relaxations, from unlike sites and from random leaps. At each charge of the main search another learned potential relaxed 43 starts. DFT relaxed 22 structures: the lowest of those and some sites picked for their strain or bonding, and at other charges its own lowest and some with a bond opened. The perfect crystal was searched likewise, with 3 in DFT.", "known_errors": "This kind of calculation missed its small check against measurements. In Si, r²SCAN binds neutral O 44% and neutral B 90% more strongly than measured, and neutral Au 53% more weakly, though measurements average over sites. A weaker check of sites, mostly against images of nitride alloys, passed with 9 of 10: in eight cases in GaN, AlN and diamond (four from one experiment) r²SCAN puts the solute on the observed side of the core, as its size alone would, and in GaN it picks the dislocation that gathers more Al, but not the one that gathers more Mg. Binding energies in other hosts, and the charge levels, are unchecked. In 15 repeats, a cell with 1.8 times the atoms changed r²SCAN's binding by 0.025 eV (3%) on average, and by up to 0.08 eV (20%) for a charged dopant in GaAs. In 5, a longer line changed it by 0.016 eV (1%) on average. In 29 random cases, two searches from different seeds, one twice as wide and neither with exchanges of atoms, gave main values within 0.05 eV in 25. For a vacancy and an interstitial in SiC they differed by 0.6 and 0.7 eV (19 and 66%). In 6 cases the energy at some charge differed by over 0.1 eV, so the other charges and the levels are less sure. On 67 bindings in 14 semiconductors, r²SCAN in VASP differed by 0.024 eV (2%) on average, and at most by 0.18 eV (43%), for Cu in InP. That leaves out five in which VASP ended in another spin state, and those in which it gave no value. In 58 tests of r²SCAN, PBEsol and RPBE on small cells, these settings gave forces within 0.5% of those at 600 eV with the default cores.", "doubts": ["A charged defect's binding here includes the electrostatic potential of a charged line, which depends on the distance to the other core, and in a real crystal on its screening."], "charge": {"at_the_core": -1, "in_the_perfect_crystal": -1}, "binding_energy_eV": {"r²SCAN": 1.25, "HSE06": 1.31, "dielectric-dependent r²SCAN hybrid": 1.3}, "agreement": "All find attraction. They span 0.06 eV, or 5% of their mean size.", "by_charge": {"+1": {"r²SCAN at the core": "leaves holes in a band", "r²SCAN in the perfect crystal": "leaves holes in a band"}, "0": {"r²SCAN at the core": "leaves holes in a band", "r²SCAN in the perfect crystal": "leaves holes in a band"}, "−1": {"r²SCAN at the core": "4 B at 1.66–1.71 Å, 0.0 μB", "r²SCAN in the perfect crystal": "4 B at 1.72 Å, 0.0 μB", "binding_eV": {"r²SCAN": 1.25, "HSE06": 1.31}}, "−2": {"r²SCAN at the core": "4 B at 1.66–1.71 Å, 1.0 μB, but not stable while the clean core is neutral, so the core itself may hold these carriers", "r²SCAN in the perfect crystal": "not calculated"}, "−3": {"r²SCAN at the core": "3 B at 1.57–1.62 Å, 0.0 μB, but not stable while the clean core is neutral, so the core itself may hold these carriers", "r²SCAN in the perfect crystal": "not calculated"}}, "charge_levels": {"about": "Transitions between the charges that count, in eV above the perfect crystal's valence edge, so with no shallow, hydrogen-like ones. HSE06 has only the charges that r²SCAN makes stable, or nearly so, in or near its gap, at the core or in the crystal. The core's are given only within the window in which the clean core stays neutral, as judged by the clean array's bands and by opening a bond to trap two carriers. Here it's narrowed by a deeper trap, which separate runs found by relaxing a guest's charged form without the guest.", "r²SCAN": {"crystal's_gap": 1.4, "in_the_perfect_crystal": "none found", "window": [0.11, 0.23], "at_the_core": "none found", "binding_eV_with_the_Fermi_level_at_the_window's_ends": [1.25, 1.25]}, "HSE06": {"crystal's_gap": 1.84, "in_the_perfect_crystal": "none found", "window": [0.13, 0.6], "at_the_core": "none found", "binding_eV_with_the_Fermi_level_at_the_window's_ends": [1.31, 1.31]}}, "by_place": {"about": "r²SCAN's binding at each unlike place that it relaxed, with the charge −1 there and in the perfect crystal.", "columns": ["x from the core's middle (Å)", "y", "the clean site's volume (% over the crystal's)", "nearest atoms", "binding (eV)"], "rows": [[-1.7, -3.6, -6.0, "4 B at 1.66–1.71 Å", 1.25], [1.2, -3.6, -5.9, "4 B at 1.66–1.71 Å", 1.21], [-2.4, -0.7, -3.1, "4 B at 1.66–1.76 Å", 1.0], [0.4, -1.0, 9.6, "3 B + 1 As at 1.62–2.68 Å", 0.94], [-2.6, -0.9, 12.9, "3 B + 1 As at 1.64–2.48 Å", 0.63], [-7.7, 7.6, 0.3, "4 B at 1.72 Å", -0.03, "between the dislocations"]]}, "structures_in_r²SCAN": {"about": "Of the main states. Atoms are given in Å from the guest, with z along the line, and at the core y normal to {111}. The crystal's nearest neighbours are 2.07 Å apart. A Löwdin charge depends on its basis, and suits only a comparison of the two places.", "clean_core": {"period_ang": 6.77, "in_6.77_ang_of_line": {"rings_of_3_4_5_or_7_atoms": {"5": 4, "7": 8}, "atoms_without_their_four_usual_neighbours": {"As bonded to 1 As and 3 B": 4}}, "shortest_and_longest_bonds_ang": {"B–As": [2.02, 2.24], "As–As": [2.54, 2.55]}, "least_and_greatest_bond_angle_deg": [94, 134]}, "at_the_core": {"ang_from_the_core's_middle": 4.0, "side": "the extra half-plane's (compressed)", "clean_site's_Voronoi_volume_percent_over_the_crystal's": -6.0, "clean_site's_neighbours": {"B": 4}, "electron's_potential_energy_at_the_clean_site_over_the_far_atoms'_eV": -0.28, "nearest_atoms": "4 B at 1.66–1.71 Å", "ang_off_its_site": 0.02, "host_atoms_that_moved_over_0.3_bonds": 0, "Lowdin_charge_e": -0.32, "moment_added_to_the_cell_muB": 0.0, "charge_correction_eV": 0.08, "atoms": ["C 0.00 0.00 0.00", "B 1.57 0.55 0.09", "B -0.02 -1.68 -0.01", "B -0.78 0.57 1.38", "B -0.73 0.64 -1.41", "As 1.53 2.63 0.40", "As -0.70 2.65 1.47", "As 2.79 -0.01 -1.58", "As 0.92 -2.61 1.65", "As -1.91 -2.59 -0.02", "As -2.76 0.12 -1.67", "As -2.79 0.08 1.62", "As 0.91 -2.62 -1.66", "As 2.79 0.00 1.71", "As 0.03 0.07 -3.30", "As 0.03 0.07 3.31", "As -0.67 2.80 -1.69"]}, "in_the_perfect_crystal": {"nearest_atoms": "4 B at 1.72 Å", "ang_off_its_site": 0.0, "host_atoms_that_moved_over_0.3_bonds": 0, "Lowdin_charge_e": -0.32, "moment_added_to_the_cell_muB": 0.0, "charge_correction_eV": 0.08, "atoms": ["C 0.00 0.00 0.00", "B 0.00 -1.72 0.00", "B 1.62 0.57 0.00", "B -0.81 0.57 -1.41", "B -0.81 0.57 1.41", "As 0.95 -2.69 1.66", "As 0.95 -2.69 -1.66", "As 2.85 0.00 1.66", "As 2.85 0.00 -1.66", "As -1.91 -2.69 0.00", "As 1.90 2.70 0.00", "As -2.86 0.00 -1.65", "As -0.95 2.70 -1.65", "As -2.86 0.00 1.65", "As -0.95 2.70 1.65", "As 0.01 0.00 -3.31", "As 0.01 0.00 3.31"]}}, "run_times": ["r²SCAN relaxation of the host alone in the dipole's cell, with a search for lower electronic states, in our DFT code (576 atoms): 20 s on one H100.", "a search of a defect's sites and shapes, with the learned potential PET-MAD, 2 runs (576 atoms): 230 to 331 s each on 16 vCPUs (AMD EPYC).", "r²SCAN relaxation of the defect in the dipole's cell, with a search for lower electronic states, in our DFT code, 22 runs (576 atoms): 21 to 50 s each on one H100.", "relaxations with a learned potential, and not DFT, 8 runs (576 atoms): 4 to 17 s each on one shared H100.", "r²SCAN relaxation of the host after the guest has left, in the dipole's cell, with a search for lower electronic states, in our DFT code (576 atoms): 25 s on one H100.", "HSE06 single point of the defect in the dipole's cell, with a search for lower electronic states, in our DFT code, 3 runs (576 atoms): 36 to 42 s each on one H100.", "HSE06 single point of the host alone in the dipole's cell, with a search for lower electronic states, in our DFT code (576 atoms): 34 s on one H100.", "r²SCAN relaxation of carriers that the clean core traps, in the dipole's cell, with a search for lower electronic states, in our DFT code, 2 runs (576 atoms): 22 s each on one H100.", "HSE06 single point of carriers that the clean core traps, in the dipole's cell, with a search for lower electronic states, in our DFT code (576 atoms): 34 s on one H100.", "dielectric-dependent r²SCAN hybrid single point of the defect in the dipole's cell, with a search for lower electronic states, in our DFT code (576 atoms): 43 s on one H100.", "dielectric-dependent r²SCAN hybrid single point of the host alone in the dipole's cell, with a search for lower electronic states, in our DFT code (576 atoms): 42 s on one H100.", "r²SCAN relaxation of the host alone in the perfect supercell, with a search for lower electronic states, in our DFT code (576 atoms): 20 s on one H100.", "r²SCAN relaxation of the defect in the perfect supercell, with a search for lower electronic states, in our DFT code, 3 runs (576 atoms): 21 to 38 s each on one H100.", "HSE06 single point of the defect in the perfect supercell, with a search for lower electronic states, in our DFT code (576 atoms): 38 s on one H100.", "HSE06 single point of the host alone in the perfect supercell, with a search for lower electronic states, in our DFT code (576 atoms): 38 s on one H100.", "dielectric-dependent r²SCAN hybrid single point of the defect in the perfect supercell, with a search for lower electronic states, in our DFT code (576 atoms): 51 s on one H100.", "dielectric-dependent r²SCAN hybrid single point of the host alone in the perfect supercell, with a search for lower electronic states, in our DFT code (576 atoms): 47 s on one H100."]}